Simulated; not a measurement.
{"formula": "Gd5Y11O24", "space_group": "P1", "property": "band gap and magnetic moments under pressure", "method": {"name": "r²SCAN, from cells of slightly less and more volume with the shape and atoms relaxed, at 0 K", "program": "dft", "known_error": "In our tests of r²SCAN on nine mostly stiff crystals without moments, the gap's dE/d ln V was on average 1.0 eV from the measured one and its dE/dP 7 meV per GPa, though a soft crystal's error per GPa can be many times that, and those tests say nothing of a magnet's slopes."}, "notes": ["The remaining notes are on the crystal's structure and ground state.", "The gap in r²SCAN is typically 20 to 30% too narrow, by our tests.", "r²SCAN can choose the wrong magnetic order, or give one to a crystal that really has none."], "caution": "The crystal's structure or ground state is in some doubt; see the notes after the results.", "values": {"gap_slope_with_pressure_meV_per_GPa": 16.3, "gap_slope_with_log_volume_eV": -2.39, "least_direct_gap_slope_with_log_volume_eV": -2.71, "log_moment_slope_with_log_volume": 0.02, "hydrostatic_bulk_modulus_GPa": 146}, "structure": {"cell": {"a": 9.228, "b": 9.244, "c": 9.245, "alpha": 109.54, "beta": 109.39, "gamma": 109.44}, "sites": [["Gd", "1a", 0, 0, 0], ["Gd", "1a", 0.0315, 0.749, 0.2183], ["Gd", "1a", 0.3143, 0.7803, 0.0315], ["Gd", "1a", 0.7489, 0.2802, 0.9668], ["Gd", "1a", 0.8125, 0.7807, 0.5308], ["Y", "1a", 0.0319, 0.2493, 0.716], ["Y", "1a", 0.065, 0.5633, 0.5007], ["Y", "1a", 0.2503, 0.2829, 0.4686], ["Y", "1a", 0.2818, 0.0312, 0.7486], ["Y", "1a", 0.283, 0.5313, 0.2512], ["Y", "1a", 0.4971, 0.4965, 0.9981], ["Y", "1a", 0.5307, 0.8125, 0.7818], ["Y", "1a", 0.5318, 0.3134, 0.2823], ["Y", "1a", 0.5645, 0.0647, 0.4996], ["Y", "1a", 0.7793, 0.5295, 0.7479], ["Y", "1a", 0.782, 0.032, 0.2505], ["O", "1a", 0.011, 0.3024, 0.4891], ["O", "1a", 0.0134, 0.488, 0.2212], ["O", "1a", 0.0224, 0.0033, 0.2646], ["O", "1a", 0.0449, 0.8022, 0.4822], ["O", "1a", 0.0487, 0.7673, 0.9748], ["O", "1a", 0.055, 0.0452, 0.7913], ["O", "1a", 0.2385, 0.4962, 0.9794], ["O", "1a", 0.2532, 0.2635, 0.2114], ["O", "1a", 0.2717, 0.7927, 0.7793], ["O", "1a", 0.2926, 0.2701, 0.7174], ["O", "1a", 0.3157, 0.8015, 0.2938], ["O", "1a", 0.3243, 0.5628, 0.5211], ["O", "1a", 0.5089, 0.0179, 0.7049], ["O", "1a", 0.5105, 0.2914, 0.5208], ["O", "1a", 0.5167, 0.2577, 0.0189], ["O", "1a", 0.5449, 0.0649, 0.2408], ["O", "1a", 0.5501, 0.5704, 0.2779], ["O", "1a", 0.5549, 0.7594, 0.0105], ["O", "1a", 0.7365, 0.7567, 0.7376], ["O", "1a", 0.7474, 0.5405, 0.9865], ["O", "1a", 0.7709, 0.9916, 0.4775], ["O", "1a", 0.7888, 0.0697, 0.0213], ["O", "1a", 0.8123, 0.5172, 0.5094], ["O", "1a", 0.8236, 0.3031, 0.7574]], "relaxed_in": "r²SCAN", "starting_structure": "a guess, made by putting other elements into another crystal's structure, and relaxing or resizing it with learned potentials"}, "ground_state": {"method": "r²SCAN", "program": "dft", "energy_above_hull_meV_per_atom": 1, "band_gap_eV": 4.3, "magnetic_order": "ferrimagnetic", "kind_of_order_is_decided_in_this_method": false}, "notes_on_the_results": {"notes": ["With 2% less and more volume (steps of 0.02 in ln V), and the shape and atoms relaxed, in the same magnetic order, the pressure changes by +3.06 and −2.80 GPa, which is a bulk modulus of 146 GPa. Each 1% of volume changes a by 0.33%, b by 0.33% and c by 0.33%, and the angles too.", "The r²SCAN gap changes by +46 meV when squeezed and by −49 meV when stretched, so dE/d ln V is −2.39 eV and dE/dP is 16.3 meV per GPa.", "The least direct gap changes by +53 meV when squeezed and by −56 meV when stretched, so its dE/d ln V is −2.71 eV and its dE/dP is 18.5 meV per GPa.", "The integral of the spin density's size, which is 0.88 μB per atom, changes by −0.04% when squeezed and by +0.04% when stretched, so d ln m/d ln V is 0.02. The net moment doesn't change.", "The remaining notes are on the crystal's structure and ground state.", "The magnetic order is undecided, since the lowest states are too close to rank with confidence.", "The gap depends on the order: in r²SCAN and on the same k-points, another state, with opposed spins and no net moment, has a gap that is 0.05 eV wider."]}, "run_times": {"this_property": ["r²SCAN relaxation in a fixed cell, 9 runs (40 atoms, 4×4×4 k-mesh, spin-polarised): from 4.3 min (3 steps) to 6.8 min (4 steps) on 16 vCPUs (AMD EPYC), summing to 52 min.", "r²SCAN single point with band energies, 3 runs (40 atoms, 4×4×4 k-mesh, bands at 53 k-points, spin-polarised): 3.0 to 4.2 min each on 16 vCPUs (AMD EPYC), summing to 11 min.", "Together these used 17 vCPU-hours."]}}